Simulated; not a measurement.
{"formula": "AgSc(SeO4)2", "space_group": "C2/m", "property": "relaxed structure and formation energy", "method": {"name": "r²SCAN", "program": "dft", "known_error": "On oxides and halides in our tests, it missed measured formation enthalpies by 0.07 eV per atom and volumes by 1% on average. Its competing phases and elements may have used any of our builds. Put on one zero, their energies agreed within 0.13 meV per atom in nine of ten, but about one magnetic run in fifty ended in another state."}, "notes": ["The hull is built from a list of measured and predicted phases of these elements, in the same method. Most of those were relaxed by a learned potential and then loosely by DFT, which in a few left the potential's cell as it was.", "In our tests the cohesive energies of 22 transition metals missed by 0.4 eV per atom on average, and a compound carries its elements' errors in proportion.", "A label such as O1 counts that element's sites, in the structure's order.", "Through its 6 O, Ag shares edges with 2 Sc, and corners with 6 Se. Through its 6 O, Sc shares edges with 2 Ag, and corners with 6 Se. Through its 4 O, Se shares corners with 3 Ag and 3 Sc.", "Our list of phases has no other structure of this formula, so none was compared.", "r²SCAN puts Cu's and Ag's filled d levels too high, so such a compound's gap is typically 0.8 to 1.5 eV too narrow, and can close."], "structure": {"cell": {"a": 8.59, "b": 5.611, "c": 7.308, "beta": 91.4}, "sites": [["Ag", "2a", 0, 0, 0], ["Sc", "2c", 0, 0, 0.5], ["Se", "4i", 0.3531, 0, 0.2694], ["O", "4i", 0.233, 0, 0.4414], ["O", "4i", 0.2693, 0, 0.0695], ["O", "8j", 0.0337, 0.2614, 0.7061]], "relaxed_in": "r²SCAN", "before_relaxation": {"source": "a calculated one, made by putting other elements into a structure from the Materials Project or the Crystallography Open Database and relaxing it with the learned potential PET-OMat", "space_group": "C2/m", "cell": {"a": 8.895, "b": 5.665, "c": 7.729, "beta": 95.32}, "sites": [["Ag", "2a", 0, 0, 0], ["Sc", "2c", 0, 0, 0.5], ["Se", "4i", 0.3372, 0, 0.28], ["O", "4i", 0.2233, 0, 0.4409], ["O", "4i", 0.2478, 0, 0.0835], ["O", "8j", 0.0498, 0.261, 0.6963]]}}, "values": {"formation_energy_eV_per_atom": -1.317, "energy_above_hull_meV_per_atom": 12, "cohesive_energy_eV_per_atom": 4.21, "band_gap_eV": 2.58, "gap_is_direct": false, "least_direct_gap_eV": 2.74, "density_g_per_cm3": 4.14, "volume_Å3_per_atom": 14.67, "magnetic_order": "none", "dimensions_of_bonding": 3, "is_polar": false, "nearest_neighbours_Å": {"Se–O": 1.61, "Sc–O": 2.06, "Ag–O": 2.36}, "neighbours": {"Ag": "6 O (2 at 2.36 and 4 at 2.62 Å) [AgO₆ octahedron, uneven bonds, angles 68 to 112°]", "Sc": "6 O (2 at 2.06 and 4 at 2.12 Å) [ScO₆ octahedron]", "Se": "4 O (1 at 1.61, 1 at 1.65 and 2 at 1.66 Å) [SeO₄ tetrahedron, angles 107 to 115°]", "O1": "1 Se at 1.65 Å and 1 Sc at 2.06 Å (Se–O–Sc 142°)", "O2": "1 Se at 1.61 Å and 1 Ag at 2.36 Å (Se–O–Ag 128°)", "O3": "1 Se at 1.66 Å, 1 Sc at 2.12 Å (Se–O–Sc 135°) and 1 Ag at 2.62 Å"}, "shortest_distances_of_other_pairs_Å": {"Ag–Sc": 3.65}, "lowest_mixture_of_other_formulas": [{"formula": "Sc2(SeO4)3", "space_group": "P2_1/c", "share_of_atoms": 0.708, "formation_energy_eV_per_atom": -1.654, "structure_is_from": "the Materials Project"}, {"formula": "Ag2SeO4", "space_group": "Fddd", "share_of_atoms": 0.292, "formation_energy_eV_per_atom": -0.54, "structure_is_from": "the Materials Project"}], "energy_above_that_mixture_meV_per_atom": 12}, "notes_on_the_results": {"notes": ["DFT reaches this structure both by itself and after a learned potential has taken the relaxation's first steps. No distortion of lower symmetry was looked for, except any that an order of spins or orbitals brings, so the crystal may be unstable against one.", "The formation energy is relative to fcc Ag, hcp Sc (ferromagnetic in r²SCAN, unlike the real metal; the moments lower that metal by about 40 meV per Sc atom), trigonal Se and O₂ molecules.", "No moments survive from a start with parallel spins.", "The band gap is indirect, from the zone-boundary point k = (0.5, 0.5, −0.5) to Γ. The least direct gap lies at the zone-boundary point k = (1, 0, −0.5). Here k is in the reciprocal axes of the conventional cell."]}, "run_times": {"relaxation_and_ground_state": ["The learned potential PET-MAD, first guess at the structure, which DFT may not use (12 atoms): 11 s on 4 vCPUs (Intel Xeon).", "r²SCAN single point, 3 runs (12 atoms): from 7 s to 15 s (both of those: 48 k-points, spin-polarised) on 4 vCPUs (Intel Xeon), summing to 31 s.", "r²SCAN relaxation, 3 runs (12 atoms): from 6 s (36 k-points, 7 steps) to 14 s (48 k-points, 8 steps) on 4 vCPUs, summing to 26 s.", "r²SCAN single point with band energies (12 atoms, 48 k-points, bands at 104 k-points): 9 s on 16 vCPUs (AMD EPYC).", "r²SCAN single point with band energies (12 atoms, 48 k-points, bands at 58 k-points): 15 s on 4 vCPUs (AMD EPYC).", "Together these used 7.9 vCPU-minutes."]}}